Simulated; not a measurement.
{"title": "Diffusion of Ir through β-W, by vacancies", "series": ["Guests in β-W, on the host's site", "Ir in elemental metals, on the host's site"], "method": "Plane-wave PAW DFT in our DFT code, in a neutral periodic cell of the ideal crystal, of fixed size, at 0 K, with no zero-point energy or spin–orbit coupling. The learned potentials PET-MAD-S 1.6 and PET-OMat-S 1.0 proposed starting structures, and give none of the values. r²SCAN relaxed them with quicker settings: a 2×2×2 k-mesh, a smearing of 0.2 eV, coarser grids, larger cores for a host's late metals, and plane waves that fade out around 390 eV. r²SCAN's energies are single points at those structures, on a 5×5×5 mesh (interpolated from a coarser one) with that cutoff at 570 eV and a search for lower electronic and magnetic states, and are extrapolated from a smearing of 0.1 eV to none. PBEsol, RPBE and optB86b-vdW gave single points on the coarse mesh, with spin only where r²SCAN has moments and with those structures stretched to each one's own lattice, and take r²SCAN's correction for the mesh.", "search": "As the barrier was high, each potential led a search of its own. In the one that is kept, the potential found 16 forms and tried 58 paths between them. Over both, r²SCAN made 44 relaxations, screened the saddles that could matter by single points, and made 17 climbing-image elastic bands, from bent starts. No saddle's vibrations were calculated. The search allows one vacancy, within 5.1 Å of the guest, and at most one host atom on a wrong site, so it leaves out clusters of vacancies. This is diffusion through the perfect lattice, while in a real film grain boundaries are often much faster.", "definitions": "The migration barrier is the highest saddle of the lowest path found on which the guest can travel without end, over the defect's lowest form. The pair has to travel as a whole, so the vacancy must also get round the guest, or leave it and come back. A binding energy is positive where the two attract. The activation energies are the highest saddle over the lone guest on its site, with and without the cost of making the vacancy, and hold at low temperature while few guests are paired. But where a vacancy costs less than the binding energy, most guests on these sites are paired in equilibrium, so the one with equilibrium vacancies counts from the pair, and equals the migration barrier. Clusters aren't allowed for. A guest that prefers another sort of site has to pay that difference too. A removed host atom joins the host. A relaxation volume is by how much the defect would swell a free crystal, and directions are on the conventional cell's three axes.", "known_errors": "Against measurements, the main method's activation energies were 7% off on average (0.23 eV, and at worst 32% too low, for Pt in Pt) for self-diffusion in 9 metals, and 6% off on average (0.22 eV, and at worst 17% too high, for Al in Zr) for 14 solutes in Ni, W, Ti and Zr. Differences between guests in one host were off by 0.28 eV, which is 74% of their mean size, and 10 of the 11 over 0.3 eV had the right sign. That misses our mark for the differences. The barrier wasn't checked apart from the other terms. In tests, a final mesh 1.6 times as dense moved 9 barriers by 0.01 eV on average (0.4% of their size, and 0.03 eV at most), and 21 vacancies' formation energies by 0.03 eV on average (1.4% of their size, and 0.13 eV at most). Cells of twice the size moved 14 barriers by 0.09 eV on average (3.0% of their size, and 0.39 eV at most), and 12 vacancies' formation energies by 0.07 eV on average (2.3% of their size, and 0.29 eV at most). VASP in our DFT code's place moved 7 barriers by 0.01 eV on average (0.3% of their size, and 0.02 eV at most), and 4 vacancies' formation energies by 0.01 eV on average (0.3% of their size, and 0.02 eV at most). The search can miss a lower path or form. Of 53 routes that a test searched again, twice as hard and with other potentials, 4 ended with a saddle or a resting form over 0.1 eV lower, and 2 with one that much higher, by up to 23% of the barrier. Binding energies are less sure in proportion. The denser mesh moved 7 of them by 0.03 eV on average (9% of their size, and 0.06 eV at most), and the larger cells moved 10 by 0.04 eV (10%, and 0.14 eV at most).", "host": {"name": "β-W", "structure": "A15 (the β phase)", "space_group": "Pm-3n (223)", "r²SCAN lattice constants, Å": [5.054, 5.054, 5.054], "r²SCAN bulk modulus, GPa": 314, "supercell": "128 sites, at least 14.29 Å from their images"}, "values": {"migration barrier, eV": {"r²SCAN": 3.61, "PBEsol": 3.4, "RPBE": 3.34, "optB86b-vdW": 3.31}, "vacancy's formation energy, eV": {"r²SCAN": 3.76, "PBEsol": 3.75, "RPBE": 3.47, "optB86b-vdW": 3.61}, "activation energy with equilibrium vacancies, eV": {"r²SCAN": 7.01, "PBEsol": 6.85, "RPBE": 6.49, "optB86b-vdW": 6.62}, "binding energy of the lowest pair, eV": {"r²SCAN": 0.37, "PBEsol": 0.3, "RPBE": 0.33, "optB86b-vdW": 0.3}, "activation energy at a fixed concentration of vacancies, eV": {"r²SCAN": 3.25, "PBEsol": 3.1, "RPBE": 3.02, "optB86b-vdW": 3.01}, "the path's highest hop that moves the guest": {"in which": "the guest moves 2.81 Å", "its top over the lowest pair, eV": {"r²SCAN": 3.54, "PBEsol": 3.38, "RPBE": 3.24, "optB86b-vdW": 3.25}}, "directions": "That barrier is for travel in all three dimensions.", "agreement": "r²SCAN, PBEsol, RPBE and optB86b-vdW put the migration barrier from 3.31 to 3.61 eV, a spread of 8% of r²SCAN's value."}, "rates": {"about": "Each is log₁₀ of a rate in s⁻¹, as ν exp(−E/kT) with that functional's energy. ν is 3.2 THz, the frequency in a sine-shaped well of the limiting hop's r²SCAN height, length and mass. That leaves out the entropy and the number of equivalent hops, which can add two or more decades, and an error of 0.1 eV is 0.75 decades at 400 °C.", "one pair's passages over the highest saddle": {"100 °C": {"r²SCAN": -36.3, "PBEsol": -33.4, "RPBE": -32.7, "optB86b-vdW": -32.2}, "400 °C": {"r²SCAN": -14.5, "PBEsol": -12.9, "RPBE": -12.5, "optB86b-vdW": -12.3}, "800 °C": {"r²SCAN": -4.5, "PBEsol": -3.5, "RPBE": -3.2, "optB86b-vdW": -3.1}}, "one guest atom's, with equilibrium vacancies": {"100 °C": {"r²SCAN": -82.2, "PBEsol": -80.1, "RPBE": -75.1, "optB86b-vdW": -76.9}, "400 °C": {"r²SCAN": -40.0, "PBEsol": -38.8, "RPBE": -36.1, "optB86b-vdW": -37.1}, "800 °C": {"r²SCAN": -20.4, "PBEsol": -19.7, "RPBE": -18.0, "optB86b-vdW": -18.6}}}, "the lowest form, in r²SCAN": {"form": "The guest is on a site of W, 0.03 Å from its centre. Empty site: W (2.8 Å from the guest).", "guest's nearest atoms' distances, Å": {"W": [2.76, 2.78, 2.78, 2.79, 2.82, 2.82, 2.82, 2.82, 2.82, 2.83, 2.83]}, "guest's Bader charge, e": -1.55, "guest's Bader volume, Å³": 20.6, "guest's moment, μB": 0.0, "relaxation volume, Å³": -8.9, "atoms around the guest (x y z from it, Å)": "W -1.10 0.00 2.53; W 2.48 -1.27 0.05; W 2.48 1.27 0.05; W -1.27 0.00 -2.49; W -0.01 2.52 -1.25; W -0.01 -2.52 -1.25; W 1.27 0.00 -2.51; W -0.01 2.51 1.28; W -0.01 -2.51 1.28; W -2.52 -1.27 0.02; W -2.52 1.27 0.02"}, "the highest saddle, in r²SCAN": {"on a hop in which": "an atom of W moves 2.67 Å", "that atom's nearest atoms' distances, Å": {"W": [2.51, 2.59, 2.7, 2.75, 3.03, 3.22, 3.23], "Ir": [2.66]}, "guest's nearest atoms' distances, Å": {"W": [2.52, 2.63, 2.66, 2.69, 2.71, 2.86, 2.95, 2.97, 2.99, 3.02, 3.06, 3.13]}, "guest's Bader charge, e": -1.33, "guest's Bader volume, Å³": 18.9, "guest's moment, μB": 0.0, "relaxation volume, Å³": -7.6, "atoms around the guest (x y z from it, Å)": "W 2.52 -0.12 -0.16; W -2.63 -0.02 -0.08; W -1.32 -1.35 -1.87; W -1.29 -0.12 2.36; W 1.25 2.40 -0.15; W 1.16 -2.61 -0.22; W 1.26 1.16 2.40; W -1.30 2.43 1.12; W 1.24 -1.38 2.34; W -1.30 2.33 -1.41; W -1.31 -2.61 0.89; W 1.18 1.13 -2.67; W 1.30 -1.39 -2.71"}, "path": {"about": "Energies here are r²SCAN's with the quicker settings, over form A, which is the lowest with the final ones. These hops can be repeated without end, and each round advances the guest by 2.92 Å along [1 -1 -1] on average.", "forms": {"A": {"energy, eV": 0.0, "form": "The guest is on a site of W, 0.03 Å from its centre. Empty site: W (2.8 Å from the guest)."}, "B": {"energy, eV": 0.17, "form": "The guest is on a site of W, 0.01 Å from its centre. Empty site: W (4.5 Å from the guest)."}, "C": {"energy, eV": 0.67, "form": "The guest is on a site of W, 0.02 Å from its centre. Empty site: W (4.4 Å from the guest)."}, "D": {"energy, eV": 1.44, "form": "The guest is on a site of W, 0.04 Å from its centre. Empty site: W (2.8 Å from the guest)."}, "E": {"energy, eV": 0.89, "form": "The guest is on a site of W, 0.04 Å from its centre. Empty site: W (3.1 Å from the guest)."}}, "hops": [{"from": "A", "to": "B", "in which": "an atom of W moves 2.22 Å", "top, eV": 2.26}, {"from": "B", "to": "C", "in which": "an atom of W moves 2.69 Å", "top, eV": 3.09}, {"from": "C", "to": "B", "in which": "an atom of W moves 2.69 Å", "top, eV": 3.09}, {"from": "B", "to": "A", "in which": "an atom of W moves 2.22 Å", "top, eV": 2.26}, {"from": "A", "to": "D", "in which": "the guest moves 2.81 Å", "top, eV": 3.55}, {"from": "D", "to": "E", "in which": "an atom of W moves 2.67 Å", "top, eV": 3.63}, {"from": "E", "to": "E", "in which": "an atom of W moves 2.21 Å", "top, eV": 2.98}, {"from": "E", "to": "D", "in which": "an atom of W moves 2.67 Å", "top, eV": 3.63}, {"from": "D", "to": "A", "in which": "the guest moves 2.81 Å", "top, eV": 3.55}]}, "run_times": ["r²SCAN relaxation of the perfect supercell, in our DFT code (128 atoms): 149 s on 16 vCPUs (AMD EPYC).", "r²SCAN single points at the full cutoff, on the fine mesh with a search for lower electronic states, and on the coarse mesh, in our DFT code, 7 runs (127 to 128 atoms): 56 to 64 s each on one H100.", "single points in PBEsol, RPBE, optB86b-vdW, in our DFT code, 4 runs (127 to 128 atoms): 12 to 35 s each on one H100.", "relaxations of a reference crystal or molecule in each functional, in our DFT code, 6 runs (1 to 8 atoms): 8 to 31 s each on 8 vCPUs (AMD EPYC, AMD EPYC 9755).", "a search for forms and paths with the learned potential PET-OMat-S 1.0, which only proposes structures (127 atoms): 423 s on 8 vCPUs (AMD EPYC).", "a stretch of the search for the lowest path, which is many r²SCAN relaxations and elastic bands, in our DFT code, 2 runs (127 atoms): 284 to 343 s each on one H100.", "a search for forms and paths with the learned potential PET-MAD-S 1.6, which only proposes structures (127 atoms): 678 s on 8 vCPUs (Intel Xeon).", "a search for single sites' forms with the learned potential PET-OMat-S 1.0, which only proposes structures, 2 runs (127 to 128 atoms): 64 to 519 s each on 4 vCPUs (AMD EPYC).", "r²SCAN relaxations of one site, in our DFT code, 2 runs (127 to 128 atoms): 580 to 930 s each on 8 vCPUs (AMD EPYC 9755, Intel Xeon)."]}